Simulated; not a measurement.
{"formula": "Sr2PH", "space_group": "P2_1/c", "property": "effective masses", "method": {"name": "r²SCAN without spin–orbit coupling or phonons, as the bare bands' conductivity masses, averaged over each edge's carriers at 300 K", "program": "The DFT code and BoltzTraP2 26.3.1", "known_error": "In our tests against HSE06 with spin–orbit coupling, r²SCAN's mean masses were 8% off for the electrons of 12 semiconductors and 13% off for the holes of nine, which were mostly too light."}, "notes": ["A carrier's mass is the harmonic mean over directions.", "The distance to the next band is the least at one k-point, among the states within 0.1 eV of the edge.", "Coordinates of k are in the reciprocal axes of the conventional cell.", "The remaining notes are on the crystal's structure and ground state.", "The gap in r²SCAN is typically 20 to 30% too narrow, by our tests."], "values": {"electron_mass_mₑ": 1.1, "electron_masses_by_direction_mₑ": {"along [101]": 0.67, "along b": 1.3, "at 3° from [10−1]": 2.2}, "electron_density_of_states_mass_mₑ": 2.4, "effective_density_of_conduction_states_at_300_K_per_cm3": 9.2e+19, "conduction_bottom_at": "near k = (0, 0.25, 0)", "distance_to_the_next_conduction_band_eV": 0.0, "hole_mass_mₑ": 0.89, "hole_masses_by_direction_mₑ": {"at 14° from [10−1]": 0.51, "along b": 0.84, "at 15° from [101]": 4.3}, "hole_density_of_states_mass_mₑ": 1.2, "effective_density_of_valence_states_at_300_K_per_cm3": 3.2e+19, "valence_top_at": "zone-boundary point k = (0.5, 0, 0)", "distance_to_the_next_valence_band_eV": 0.23}, "structure": {"cell": {"a": 7.302, "b": 7.884, "c": 7.114, "beta": 103.63}, "sites": [["Sr", "4e", 0.0692, 0.1245, 0.2685], ["Sr", "4e", 0.4193, 0.7402, 0.4845], ["P", "4e", 0.2982, 0.0612, 0.6884], ["H", "4e", 0.1414, 0.6517, 0.631]], "relaxed_in": "r²SCAN", "starting_structure": "a calculated one from the Alexandria database"}, "ground_state": {"method": "r²SCAN", "program": "dft", "energy_above_hull_meV_per_atom": 0, "magnetic_order": "none"}, "run_times": {"this_property": ["r²SCAN single point with band energies, 6 runs (16 atoms, 30 k-points): from 12 s (bands at 126 k-points) to 29 s (bands at 320 k-points) on 16 vCPUs (Intel Xeon), summing to 1.9 min.", "r²SCAN single point with band energies (16 atoms, 30 k-points, bands at 1 k-point): 9 s on 4 vCPUs (Intel Xeon).", "BoltzTraP2, band interpolation and Boltzmann transport (16 atoms, 8 bands, 684 irreducible k-points): 18 s on 4 vCPUs (Intel Xeon).", "Together these used 32 vCPU-minutes."]}}